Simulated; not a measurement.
{"formula": "RbSrUBr6", "space_group": "P-31c", "property": "band gap", "method": {"name": "HSE06, without phonons or spin–orbit coupling", "program": "dft", "known_error": "We have no test on such magnets, and in our tests on four magnetic dioxides of actinides HSE06 missed the measured gap by 0.3 eV on average."}, "notes": ["The least direct gap is taken within one spin.", "HSE06's band edges were sought on its k-mesh, at points where the ground state's bands lie at or near their edges, and where its own levels pointed to a narrower gap. So a place that symmetry doesn't fix is usually taken from those bands, and is only rough.", "Spin–orbit coupling, which is left out, splits a partly filled f shell, and may change this gap markedly.", "Coordinates of k are in the reciprocal axes of the conventional cell.", "The remaining notes are on the crystal's structure and ground state.", "The ground state's moments on uranium are the spins alone, without the orbital moments that spin–orbit coupling brings. The real moments on uranium, and their order, may be quite different, or they may vanish.", "r²SCAN+U can choose the wrong magnetic order, or give one to a crystal that really has none."], "caution": "The crystal's structure or ground state is in some doubt; see the notes after the results.", "structure": {"cell": {"a": 7.825, "c": 14.379}, "sites": [["Rb", "2b", 0, 0, 0], ["Sr", "2c", "1/3", "2/3", 0.25], ["U", "2d", "2/3", "1/3", 0.25], ["Br", "12i", 0.0117, 0.3749, 0.6336]], "relaxed_in": "r²SCAN+U (U = 1 eV on uranium)", "starting_structure": "a calculated one from the Alexandria database"}, "values": {"band_gap_eV": 3.29, "gap_type": "indirect, but nearly direct", "valence_top_at": "near k = (0.36, 0.29, 0.11)", "conduction_bottom_at": "Γ", "least_direct_gap_eV": 3.3, "least_direct_gap_at": "Γ", "band_gap_with_spin_orbit_eV": null, "sizes_of_the_largest_moments_within_atomic_spheres_μB": {"U": 2.79}}, "ground_state": {"method": "r²SCAN+U", "program": "dft", "energy_above_hull_meV_per_atom": 29, "band_gap_eV": 2.58, "band_gap_with_spin_orbit_eV": 2.34, "magnetic_order": "ferromagnetic", "kind_of_order_is_decided_in_this_method": false}, "notes_on_the_results": {"notes": ["Both edges belong to the majority spin.", "HSE06 with spin–orbit coupling isn't set up here for magnets. The change that the coupling makes in r²SCAN+U would leave a gap of 3.05 eV, but what it does to this partly filled shell there needn't hold in HSE06.", "The remaining notes are on the crystal's structure and ground state.", "The magnetic order is undecided, since the lowest states are too close to rank with confidence. The spins lie 7.8 Å or more apart and hardly couple, so they would be paramagnetic at all but the lowest temperatures."]}, "run_times": {"this_property": ["HSE06 single point with band energies (18 atoms, 12 k-points, bands at 3 k-points, spin-polarised): 6.9 min on 16 vCPUs (Intel Xeon).", "HSE06 single point with band energies (18 atoms, 12 k-points, bands at 3 k-points, spin-polarised): 4.5 min on 32 vCPUs (Intel Xeon).", "PBEsol+U single point, 5 runs (18 atoms, 4 k-points, spin-polarised): 14 s to 3.8 min each on 4 vCPUs (Intel Xeon), summing to 9.5 min.", "PBEsol+U search for the lowest filling of the orbitals (18 atoms, 4 k-points, spin-polarised, light settings): 4.0 min on 4 vCPUs (Intel Xeon).", "Together these used 5.1 vCPU-hours."]}}